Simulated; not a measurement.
{"formula": "La2MnPd3As4", "space_group": "P-4m2", "property": "Bader charges", "method": {"name": "r²SCAN, with Bader's analysis of the density", "program": "our DFT code", "known_error": "In our tests on over 100 crystals, our DFT code's and VASP's mean charges of an element differed by 0.01 e in the median, and by about 0.3 e at most, in perchlorates, where our DFT code's match a calculation with all the electrons."}, "notes": ["Sites are numbered by element in the order of the structure's list, and are given only where an element's atoms differ by 0.05 e or more.", "A Bader charge is not an oxidation state: in a salt it's usually smaller, and in an alloy it also counts how the atoms share the space.", "Our own script averages the atoms' charges, and gives any maximum of the density on a bond between two like atoms of a non-metal or metalloid to those atoms.", "Electrons between the atoms, as in an electride, count as an atom's unless the density has a maximum there.", "The remaining notes are on the crystal's structure and ground state.", "r²SCAN can give a metal moments that are too large, or that the real one lacks, and can choose the wrong order."], "values": {"mean_charges_e": {"La": 1.63, "Mn": 0.74, "Pd": -0.5, "As": -0.63}, "charges_of_unlike_sites_e": {"As1": -0.32, "As2": -0.32, "As3": -0.93}, "mean_basin_volumes_Å3": {"La": 22.0, "Mn": 13.8, "Pd": 19.1, "As": 20.9}}, "structure": {"cell": {"a": 4.416, "c": 10.185}, "sites": [["La", "2g", 0, 0.5, 0.2586], ["Mn", "1a", 0, 0, 0], ["Pd", "1b", 0.5, 0.5, 0], ["Pd", "2g", 0, 0.5, 0.6182], ["As", "1c", 0.5, 0.5, 0.5], ["As", "1d", 0, 0, 0.5], ["As", "2g", 0, 0.5, 0.8653]], "relaxed_in": "r²SCAN", "starting_structure": "a calculated one from the Alexandria database"}, "ground_state": {"method": "r²SCAN", "program": "our DFT code", "energy_above_hull_meV_per_atom": 34, "magnetic_order": "antiferromagnetic"}, "run_times": {"this_property": ["Our DFT code, r²SCAN single point with Bader charges (20 atoms, 243 k-points, spin-polarised): 51 s on 16 vCPUs (AMD EPYC)."]}}